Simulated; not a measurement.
{"material": "amorphous SiO₂/largely crystalline HfO₂ with an oxide layer of 50% Mg and 50% Y", "family": "dipole layers between amorphous silica and largely crystalline hafnia", "design": {"dopant": "Mg", "codopant": "Y", "share": 50}, "added_cations_1e14_per_cm2": {"Mg": 3.63, "Y": 3.63}, "method": "Learned potentials made this structure. NEP89 quenched the two films, and PET-MAD relaxed them, and then, with every mass set to 25 u, melted the middle of the stack at 5000 K, held it at 3200 K for 4.5 ps, cooled it to 1400 K in 9 ps and then to 100 K, and relaxed it. r²SCAN at 500 eV (PAW, Γ point, dipole correction) then relaxed it for up to 12 steps, towards 0.12 eV/Å. Atoms tagged 0 stayed where the potentials put them, and those tagged 2 moved as one body. The undoped stacks' and crystalline oxides' values were calculated beforehand in the DFT code, with the same PAW files. A threshold shift is the vacuum step of a blank, which is the same stack with a layer of HfO₂, less this stack's.", "check_against_measurements": "This method missed its check: for six elements, differences between mean shifts were 0.32 V off, where 0.25 was allowed and predicting no change gives 0.44. That supports a large change's direction, and not its size. The other quantities are unchecked. Measured with Y alone, in other stacks: −0.14 V for 0.1 nm of its oxide, and −0.22 V for 0.7 nm (Zheng et al., IEEE Transactions on Electron Devices, 2022).", "limits": "There is no silicon channel, gate metal or fixed charge, and the layer was put at the interface by hand. The potentials have no explicit long-range electrostatics. PET-MAD's energies favour large dipoles more than r²SCAN's do, so it probably exaggerates differences between layers. The slab's free faces can set its gap. The melt's height is fixed by an assumed volume for each oxide, which the added thickness mostly repeats.", "note": "This is one small glass. Its step scatters from glass to glass by 0.6 to 1.2 V, depending on the layer, so only the mean of many is a prediction. A state's shares are as the DFT code divides it among the atoms, and another division would give other shares.", "zero_of_the_shifts": "The blank only adds HfO₂ to HfO₂, which should shift nothing, yet its vacuum step lies 0.26 ± 0.05 V from that of the stack with no layer, for an unknown cause. So the zero of these shifts is unsure by about that much, and those from the blank were mostly more negative than the measured ones.", "threshold_shift_of_all_cells_V": {"mean": -0.422, "standard_error": 0.072, "cells": 128, "mean_from_the_stack_with_no_layer": -0.158}, "r2SCAN": {"vacuum_step_hafnia_less_silica_eV": -1.346, "slab_gap_eV": 4.272, "highest_filled_state_shares": {"O": 0.95, "Si": 0.01, "Hf": 0.02, "Y": 0.01, "Mg": 0.01}, "lowest_empty_state_shares": {"O": 0.39, "Si": 0.0, "Hf": 0.61, "Y": 0.0, "Mg": 0.0}, "threshold_shift_V": 0.579, "largest_force_left_eV_per_angstrom": 0.114, "dopants": {"Mg": {"effective_coordination_number": 4.34, "oxygen_bond_angstrom": 2.025, "share_of_its_oxygens_on_Si": 0.28, "share_of_its_oxygens_on_Hf": 0.89}, "Y": {"effective_coordination_number": 4.78, "oxygen_bond_angstrom": 2.223, "share_of_its_oxygens_on_Si": 0.67, "share_of_its_oxygens_on_Hf": 0.5}}, "Si_O_Si_bridges": 40, "oxygens_on_one_Si": 16, "O_O_bonds": 0}, "structure_from_the_learned_potentials": {"cell_angstrom": [10.5, 10.5, 29.0], "elements": "O Si Si O O Si Si O O Si O O O O O O Si Si O O O O O Si O O O O O Si O O Si Si Si O O O O O Si O Si O O Si O Si O O O O O O Si Si Si O Si O Si O O O O O Si Si Si O O O O O Hf O O O O O Hf O Hf O Hf O O O O Hf O O O O O Hf O Hf Hf O Hf O O Hf Hf O O O O Hf O O Hf O O Hf Hf O Hf Hf O Hf Hf O O O Hf O O O O Hf O Hf O O Hf Hf O O O O O O O O Y O O Y Mg O Y Mg Mg O Y O O O O Mg", "tags": "100010010110110111110011000011111010011100101100100110011100101100100111222212212121221211222221122221211212112212211212111111212112211222111111111111111111111111", "positions_angstrom": [[1.675, 5.084, 10.122], [0.858, 0.258, 6.818], [0.683, 7.931, 6.47], [0.767, 7.976, 8.1], [6.272, 3.726, 17.636], [5.648, 7.048, 6.724], [1.409, 3.101, 6.883], [5.866, 8.772, 15.008], [6.904, 7.275, 5.672], [2.219, 1.825, 12.586], [8.331, 5.375, 16.538], [8.52, 2.298, 8.345], [3.573, 2.285, 13.299], [6.212, 10.487, 12.036], [2.857, 6.079, 8.189], [2.098, 0.169, 12.286], [0.648, 7.084, 12.937], [6.759, 1.522, 12.149], [7.913, 5.82, 11.93], [2.001, 8.05, 9.982], [10.346, 3.455, 6.624], [1.143, 9.414, 5.936], [5.838, 2.869, 12.122], [9.659, 9.406, 11.781], [4.306, 6.373, 6.068], [8.108, 4.556, 7.124], [7.948, 8.412, 7.756], [8.141, 2.042, 5.872], [1.742, 2.6, 11.212], [8.131, 2.89, 9.816], [9.263, 4.034, 13.227], [0.652, 6.225, 14.311], [4.318, 8.501, 15.096], [8.178, 8.204, 6.136], [5.683, 9.212, 11.174], [1.36, 10.481, 8.34], [1.685, 6.778, 5.942], [3.787, 3.439, 9.847], [6.147, 9.591, 9.668], [2.07, 7.823, 12.606], [8.206, 0.493, 6.426], [6.148, 6.028, 7.872], [6.715, 5.024, 16.679], [6.993, 0.261, 7.52], [10.199, 8.409, 12.971], [2.883, 9.249, 12.528], [1.627, 2.932, 8.47], [8.802, 3.104, 6.949], [0.027, 9.707, 10.416], [5.395, 8.51, 7.454], [6.852, 3.969, 9.375], [9.203, 3.892, 10.545], [10.468, 6.028, 11.857], [9.749, 0.4, 6.94], [2.838, 5.842, 6.595], [2.187, 3.529, 9.905], [7.705, 7.089, 10.915], [6.23, 7.658, 11.316], [6.639, 9.308, 8.189], [1.596, 1.596, 6.25], [9.292, 4.888, 11.87], [2.412, 4.269, 6.31], [4.118, 9.135, 11.508], [7.698, 1.726, 10.802], [9.667, 7.594, 5.946], [8.064, 9.692, 5.431], [2.571, 6.474, 9.761], [0.899, 9.18, 9.191], [7.376, 5.182, 8.441], [7.997, 6.299, 9.486], [7.267, 1.662, 13.704], [3.922, 6.278, 10.603], [4.522, 6.396, 21.758], [4.192, 8.146, 23.569], [3.044, 9.896, 23.143], [7.001, 4.646, 23.522], [8.441, 4.896, 19.274], [9.445, 8.149, 23.566], [7.044, 9.9, 21.563], [0.923, 1.164, 19.876], [0.38, 1.146, 22.036], [2.81, 1.299, 16.406], [5.636, 4.646, 22.044], [2.587, 4.41, 15.884], [3.046, 2.896, 23.14], [1.749, 4.652, 23.519], [3.667, 9.041, 16.522], [7.05, 6.39, 21.561], [5.865, 8.105, 19.862], [7.341, 9.899, 19.201], [4.52, 2.896, 21.75], [4.518, 9.899, 21.758], [9.771, 6.4, 21.753], [1.747, 1.146, 23.509], [9.444, 4.652, 23.569], [1.75, 9.746, 19.547], [3.268, 6.566, 17.762], [8.3, 6.397, 23.146], [5.635, 1.149, 22.048], [9.442, 1.142, 23.564], [8.298, 2.898, 23.151], [0.934, 8.042, 16.18], [1.794, 2.9, 21.556], [2.016, 3.054, 19.512], [1.536, 2.781, 15.807], [7.05, 2.897, 21.565], [3.732, 2.714, 18.517], [9.77, 2.9, 21.761], [3.493, 10.227, 18.768], [9.802, 1.052, 17.989], [9.764, 9.897, 21.748], [7.003, 8.146, 23.515], [9.875, 4.432, 17.859], [1.794, 9.894, 21.556], [1.799, 6.396, 21.556], [7.232, 2.971, 19.359], [7.21, 6.459, 19.452], [4.189, 1.151, 23.569], [4.396, 8.293, 18.339], [3.046, 6.396, 23.144], [0.842, 2.837, 17.857], [4.519, 1.097, 17.672], [1.891, 6.348, 19.413], [3.369, 9.463, 14.09], [0.587, 6.111, 17.755], [3.074, 4.792, 19.732], [0.385, 4.651, 22.042], [0.555, 4.562, 19.844], [1.751, 8.148, 23.513], [6.074, 6.243, 17.693], [0.545, 8.061, 19.855], [8.298, 9.896, 23.145], [7.0, 1.151, 23.524], [2.124, 6.395, 15.985], [8.36, 8.046, 18.916], [4.191, 4.642, 23.564], [0.384, 8.15, 22.038], [5.632, 8.148, 22.044], [6.081, 4.703, 15.247], [5.628, 1.314, 16.033], [3.044, 8.051, 19.778], [8.302, 10.332, 17.344], [5.958, 4.64, 19.982], [10.436, 1.074, 15.891], [3.691, 7.012, 14.943], [8.596, 0.921, 19.662], [5.35, 2.796, 14.455], [5.83, 9.759, 17.837], [10.284, 3.828, 15.845], [5.115, 4.565, 10.866], [9.473, 5.2, 14.836], [0.595, 9.913, 17.914], [9.452, 1.852, 14.002], [6.719, 10.15, 16.07], [4.588, 4.595, 18.514], [8.686, 2.757, 17.922], [1.61, 9.997, 15.811], [1.128, 2.154, 13.786], [8.557, 8.428, 11.057], [5.984, 1.319, 19.481], [9.338, 0.261, 12.534], [10.185, 8.051, 17.886]]}, "structure_after_r2SCAN": {"cell_angstrom": [10.5, 10.5, 29.0], "elements": "O Si Si O O Si Si O O Si O O O O O O Si Si O O O O O Si O O O O O Si O O Si Si Si O O O O O Si O Si O O Si O Si O O O O O O Si Si Si O Si O Si O O O O O Si Si Si O O O O O Hf O O O O O Hf O Hf O Hf O O O O Hf O O O O O Hf O Hf Hf O Hf O O Hf Hf O O O O Hf O O Hf O O Hf Hf O Hf Hf O Hf Hf O O O Hf O O O O Hf O Hf O O Hf Hf O O O O O O O O Y O O Y Mg O Y Mg Mg O Y O O O O Mg", "tags": "100010010110110111110011000011111010011100101100100110011100101100100111222212212121221211222221122221211212112212211212111111212112211222111111111111111111111111", "positions_angstrom": [[1.746, 5.046, 10.174], [0.858, 0.258, 6.818], [0.683, 7.931, 6.47], [0.767, 7.976, 8.1], [6.331, 3.256, 17.18], [5.648, 7.048, 6.724], [1.409, 3.101, 6.883], [5.915, 8.312, 14.593], [6.904, 7.275, 5.672], [2.144, 1.539, 12.44], [8.423, 4.913, 16.279], [8.52, 2.298, 8.345], [3.273, 1.921, 13.548], [6.15, 10.368, 12.049], [2.857, 6.079, 8.189], [2.092, -0.104, 12.097], [0.685, 6.84, 12.781], [6.607, 1.431, 12.101], [7.747, 5.582, 11.806], [2.043, 8.066, 9.953], [10.346, 3.455, 6.624], [1.143, 9.414, 5.936], [5.498, 2.627, 12.115], [9.698, 9.247, 11.837], [4.306, 6.373, 6.068], [8.108, 4.556, 7.124], [7.948, 8.412, 7.756], [8.141, 2.042, 5.872], [1.968, 2.441, 11.093], [8.073, 2.848, 9.79], [9.186, 3.86, 13.109], [0.795, 5.817, 14.029], [4.37, 8.046, 14.74], [8.178, 8.204, 6.136], [5.711, 9.108, 11.129], [1.36, 10.481, 8.34], [1.685, 6.778, 5.942], [3.891, 3.52, 9.731], [6.259, 9.574, 9.688], [2.115, 7.476, 12.347], [8.206, 0.493, 6.426], [6.148, 6.028, 7.872], [6.79, 4.623, 16.334], [6.993, 0.261, 7.52], [10.408, 8.282, 13.002], [2.87, 8.95, 12.253], [1.627, 2.932, 8.47], [8.802, 3.104, 6.949], [-0.028, 9.604, 10.415], [5.395, 8.51, 7.454], [6.852, 3.969, 9.375], [9.219, 3.78, 10.462], [10.281, 5.951, 11.729], [9.749, 0.4, 6.94], [2.838, 5.842, 6.595], [2.298, 3.505, 9.857], [7.716, 6.956, 10.9], [6.254, 7.564, 11.246], [6.639, 9.308, 8.189], [1.596, 1.596, 6.25], [9.188, 4.737, 11.79], [2.412, 4.269, 6.31], [4.133, 8.992, 11.279], [7.552, 1.729, 10.786], [9.667, 7.594, 5.946], [8.064, 9.692, 5.431], [2.617, 6.452, 9.763], [0.899, 9.18, 9.191], [7.376, 5.182, 8.441], [8.068, 6.28, 9.438], [7.187, 1.62, 13.603], [3.982, 6.258, 10.575], [4.573, 5.773, 21.381], [4.243, 7.523, 23.192], [3.095, 9.273, 22.766], [7.052, 4.023, 23.145], [8.502, 4.267, 18.95], [9.496, 7.526, 23.189], [7.095, 9.277, 21.186], [0.967, 0.549, 19.497], [0.431, 0.523, 21.659], [2.818, 0.687, 16.123], [5.688, 4.022, 21.667], [2.794, 3.845, 15.611], [3.098, 2.273, 22.763], [1.8, 4.029, 23.142], [3.766, 8.501, 16.213], [7.101, 5.767, 21.184], [5.939, 7.492, 19.527], [7.423, 9.347, 18.839], [4.571, 2.273, 21.373], [4.569, 9.276, 21.381], [9.822, 5.777, 21.376], [1.798, 0.523, 23.132], [9.496, 4.029, 23.192], [1.826, 9.115, 19.177], [3.411, 5.927, 17.415], [8.351, 5.774, 22.769], [5.686, 0.526, 21.67], [9.494, 0.519, 23.187], [8.349, 2.274, 22.774], [1.089, 7.458, 15.943], [1.845, 2.277, 21.179], [2.097, 2.429, 19.141], [1.702, 2.228, 15.371], [7.101, 2.274, 21.188], [3.82, 2.094, 18.164], [9.821, 2.277, 21.384], [3.6, 9.584, 18.509], [9.918, 0.512, 17.672], [9.815, 9.274, 21.371], [7.054, 7.523, 23.138], [9.977, 3.833, 17.556], [1.845, 9.27, 21.178], [1.85, 5.773, 21.179], [7.289, 2.38, 18.95], [7.318, 5.877, 19.116], [4.24, 0.528, 23.191], [4.516, 7.648, 17.998], [3.098, 5.772, 22.767], [0.93, 2.261, 17.498], [4.534, 0.428, 17.338], [1.979, 5.727, 19.052], [3.387, 9.056, 13.819], [0.695, 5.495, 17.396], [3.136, 4.164, 19.382], [0.436, 4.028, 21.664], [0.618, 3.939, 19.481], [1.802, 7.525, 23.136], [6.166, 5.808, 17.374], [0.621, 7.434, 19.486], [8.349, 9.273, 22.768], [7.052, 0.528, 23.146], [2.285, 5.836, 15.658], [8.449, 7.472, 18.607], [4.242, 4.019, 23.186], [0.435, 7.527, 21.661], [5.684, 7.525, 21.667], [6.123, 4.438, 14.904], [5.682, 0.762, 15.768], [3.114, 7.41, 19.405], [8.394, 9.771, 17.017], [6.012, 4.024, 19.59], [10.538, 0.585, 15.603], [3.759, 6.55, 14.548], [8.63, 0.43, 19.31], [5.235, 2.488, 14.482], [5.929, 9.127, 17.483], [10.434, 3.357, 15.518], [5.144, 4.553, 10.964], [9.648, 4.88, 14.689], [0.636, 9.325, 17.573], [9.332, 1.684, 14.02], [6.794, 9.608, 15.736], [4.629, 3.991, 18.138], [8.738, 2.188, 17.473], [1.59, 9.435, 15.466], [0.892, 1.867, 13.42], [8.626, 8.206, 11.214], [6.045, 0.717, 19.081], [9.233, 0.047, 12.58], [10.261, 7.452, 17.578]]}, "run_times": ["melt and quench of 2 cells with the learned potential PET-MAD, 64 runs (162 atoms): 3,751 to 5,517 s each on 4 vCPUs (AMD EPYC).", "r²SCAN relaxation, 128 runs (162 atoms): 134 to 1,151 s each on 16 vCPUs (AMD EPYC, Intel Xeon).", "HSE06 single point, 4 runs (162 atoms): 426 to 586 s each on 16 vCPUs (AMD EPYC)."]}